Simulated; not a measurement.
{"formula": "MgRu2As2", "space_group": "I4/mmm", "property": "plasma frequency and Fermi velocity", "method": {"name": "r²SCAN", "program": "The DFT code and BoltzTraP2 26.3.1", "known_error": "In our tests on 28 metals, its plasma frequencies missed the measured ones by 13% in the median and were mostly too high, most of all in the magnets Fe and FeSn, at 1.7 and 2.6 times the measured."}, "notes": ["BoltzTraP2 interpolated the bands from 264 irreducible k-points. The sums over the Fermi surface are at 300 K, without spin–orbit coupling. The plasma frequency is Drude's, unscreened. All electrons are taken to have one mean free path λ, which isn't calculated. Correlations that make electrons heavier are left out."], "values": {"plasma_frequency_eV": 3.95, "rms_fermi_velocity_1e5_m_per_s": 5.69, "resistivity_times_mean_free_path_1e-16_ohm_m2": 18.5, "lowest_plasma_frequency_eV": 3.76, "highest_plasma_frequency_eV": 4.31, "resistivity_times_mean_free_path_along_best_axis_1e-16_ohm_m2": 14.8, "resistivity_times_mean_free_path_along_worst_axis_1e-16_ohm_m2": 21.2}, "structure": {"cell": {"a": 4.196, "c": 9.645}, "sites": [["Mg", "2a", 0, 0, 0], ["Ru", "4d", 0, 0.5, 0.25], ["As", "4e", 0, 0, 0.3716]], "relaxed_in": "r²SCAN", "starting_structure": "a calculated one from the Alexandria database"}, "ground_state": {"method": "r²SCAN", "program": "dft", "energy_above_hull_meV_per_atom": 96, "magnetic_order": "none"}, "notes_on_the_results": {"notes": ["The plasma frequency is 3.76 eV in the ab plane and 4.31 along c, with a root mean square of 3.95. On their own k-mesh, these sums have 0.31 states per eV and atom at the Fermi level.", "The resistivity times λ is 21.2 × 10⁻¹⁶ Ω m² in the ab plane and 14.8 along c, with a harmonic mean of 18.5."]}, "run_times": {"this_property": ["r²SCAN single point with band energies, 3 runs (5 atoms, 512 k-points): from 8 s (bands at 264 k-points) to 20 s (bands at 320 k-points) on 4 vCPUs, summing to 38 s.", "BoltzTraP2, band interpolation and Boltzmann transport, 2 runs (5 atoms, 3 bands): 5 s (264 irreducible k-points) and 6 s (89 irreducible k-points) on 4 vCPUs (AMD EPYC).", "Together these used 3.3 vCPU-minutes."]}}